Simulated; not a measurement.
{"formula": "Mg3ZnTe4", "space_group": "P-43m", "property": "point defect", "of": {"defect": "F on Te's site"}, "method": {"name": "r²SCAN+rVV10 supercell at one k-point, searched from several starting structures in PBEsol, corrected for its size, and set against HSE06's band edges", "program": "VASP 6.6.1, with our DFT code for the band edges and the permittivity, and pydefect 0.10.1 for the correction", "known_error": "Twenty donors' levels were 0.15 eV from measured ones on average, but the seven deeper than 0.1 eV were 0.4 off and the worst 1.4; formation energies were 0.5 eV off for Schottky and Frenkel pairs, nearly all in halides, and a like calculation of neutral oxygen vacancies was 0.8 eV off."}, "notes": ["F₂ is taken as no richer than at 1000 K and 1 bar, and all else is at 0 K.", "The remaining notes are on the crystal's structure and ground state.", "The gap in r²SCAN+rVV10 is typically 20 to 30% too narrow, by our tests.", "With spin–orbit coupling a gap in r²SCAN+rVV10 is usually too narrow, so it needn't be nearer the real one than the gap without."], "caution": "Some of these results are doubtful; see the notes after them.", "values": {"host_band_gap_eV": 2.82, "stable_charges": [1, -1], "transition_levels": [{"charges": "+1/-1", "above_valence_band_eV": 1.96, "below_conduction_band_eV": 0.86}], "formation_energy_with_fermi_level_at_valence_band_top_eV": {"+1": 0.35, "0": 2.62, "-1": 4.27}, "formation_energy_with_fermi_level_in_mid_gap_eV": 1.76, "growth_for_these_energies": {"favours_the_defect": "most", "chemical_potentials_from_elements_at_0_K_eV": {"F": -5.31, "Te": -1.07}, "in_equilibrium_with": ["the phases into which the crystal would decompose, in its place", "elemental Zn", "solid MgTe from the Materials Project", "solid MgF₂ from the Materials Project"]}, "capture_of_a_carrier": {"charge_before": -1, "captures": "hole", "zero_phonon_line_eV": 1.65, "relaxation_energy_eV": 0.76, "mean_phonon_energy_meV": 19, "huang_rhys_factor": 39.3, "classical_barrier_to_nonradiative_capture_eV": 0.26, "emission_peak_if_radiative_eV": 0.89, "emission_width_at_300_K_eV": 0.48}}, "structure": {"cell": {"a": 6.351}, "sites": [["Mg", "3c", 0, 0.5, 0.5], ["Zn", "1a", 0, 0, 0], ["Te", "4e", 0.242, 0.242, 0.242]], "relaxed_in": "r²SCAN+rVV10", "starting_structure": "a calculated one from the Alexandria database"}, "ground_state": {"method": "r²SCAN+rVV10", "program": "our DFT code", "energy_above_hull_meV_per_atom": 15, "magnetic_order": "none"}, "notes_on_the_results": {"notes": ["Charges from +1 to −1 were calculated, in a supercell of 48 atoms whose images lie 11.0 Å apart. There, at one k-point, VASP relaxed ten defect structures with PBEsol, and then, with r²SCAN+rVV10, the best at each charge that the defect held. A relaxation stops, often at its first step in the second functional, once it is predicted to gain under 4 meV more in the first or 8 meV in the second, and that gain is counted. One that runs out of steps may have up to 50 meV left. The size correction (after Kumagai and Oba) uses a static permittivity of 8.0.", "Aligned by the mean electrostatic potential, HSE06's valence-band top lies 0.27 eV below r²SCAN+rVV10's, and its conduction-band bottom 0.15 eV above r²SCAN+rVV10's, whose gap is 2.40 eV with the supercell's settings. These values leave out spin–orbit coupling, which narrows the ground state's gap by 0.26 eV. Unless it is said below, a deep level stays put while those edges move, so its depth changes by that edge's shift.", "The level (+1/−1) takes more than one electron at once (negative U), and there the charge 0 lies 0.31 eV higher.", "At a charge of +1, it has 2 Mg at 1.92 Å, where Te had 1 Zn at 2.66 Å and 3 Mg at 2.78 Å, and lies 1.1 Å off the site, and one Zn atom has moved 0.7 Å away from the defect's site. At a charge of −1, it has 2 Mg at 1.90 Å, where Te had 1 Zn at 2.66 Å and 3 Mg at 2.78 Å, and lies 1.5 Å off the site, and one Zn atom has moved 1.2 Å towards the defect's site.", "These energies put the crystal 15 meV per atom above its competing phases, which is within the functional's error, so the chemical potentials are those at which those phases coexist.", "At a charge of −1 the defect can capture a hole from the valence-band top, which frees 1.65 eV. The atoms then move, by 8.7 amu^½ Å in mass-weighted distance, and give 0.76 eV to phonons, so the emission peaks at 0.89 eV. Of that relaxation, 0.08 eV is the correction for the cell's size, mostly for the ions' polarisation beyond it. The motion and its forces are only those within the cell. By the forces that set off that motion, the phonons' mean energy is 19 meV, and so the Huang–Rhys factor is 39. That makes the band 0.29 eV wide at half its height in the cold, and 0.48 eV at 300 K. The two states' parabolas cross 0.26 eV up, which is the classical barrier to capture without light. Any error in HSE06's gap passes into these energies. This capture is at the level (0/−1), 1.65 eV above the valence-band top and 1.17 eV below the conduction-band bottom. That isn't among the levels above, since the state at a charge of 0 misses being stable by 0.31 eV where it comes nearest. In that state, with one unpaired electron and 40% of the atoms' spin on one Zn, it has 2 Mg at 1.92 Å, where Te had 1 Zn at 2.66 Å and 3 Mg at 2.78 Å, and lies 1.2 Å off the site. Stiff modes rule the phonons' mean energy, so the Huang–Rhys factor is a lower bound. In our tests in GaN, this method's emission peaks were 0.15 to 0.9 eV too low.", "Only the nearest neighbours are listed, so longer bonds may be left out. HSE06 often makes so wide a gap too narrow, by a few tenths of an eV or, in the widest, by over 2 eV, so levels may lie further from one edge or both than is given, and one just inside the true gap may be missed. The edges' error also passes into the formation energies of charged states, and of those with a shallow or localised carrier."]}, "run_times": {"this_property": ["Our DFT code, r²SCAN single point, 2 runs (8 atoms): 4 s (32 k-points) and 30 s (256 k-points) on 4 vCPUs (Intel Xeon).", "Our DFT code, r²SCAN single point with band energies, 3 runs (8 atoms): from 7 s (32 k-points, bands at 4 k-points) to 11 s (32 k-points, bands at 19 k-points) on 4 vCPUs (Intel Xeon), summing to 25 s.", "Our DFT code, HSE06 single point (8 atoms, 32 k-points): 23 s on 16 vCPUs (Intel Xeon).", "Our DFT code, r²SCAN DFPT Γ-point phonons, permittivity and Born charges with their ground state (8 atoms, 54 k-points, 96-point k-mesh for the field's response in a reduced basis): 14 min on 4 vCPUs (Intel Xeon).", "pydefect, finite-size charge corrections, 13 runs: 2 to 3 s each on 4 vCPUs (Intel Xeon), summing to 29 s.", "Its runs, timed or not, include those on the perfect crystal, and any on an element, but not those behind its hull of competing phases."]}}